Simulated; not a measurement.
{"formula": "AgGaGe2O6", "space_group": "C2/c", "property": "relaxed structure and formation energy", "method": {"name": "r²SCAN", "program": "dft", "known_error": "On oxides and halides in our tests, it missed measured formation enthalpies by 0.07 eV per atom and volumes by 1% on average. Its competing phases and elements may have used one too. Put on one zero, their energies agreed within 0.13 meV per atom in nine of ten, but about one magnetic run in fifty ended in another state."}, "notes": ["A learned potential took the relaxation's first steps, and DFT finished it. No distortion of lower symmetry was looked for, except any that an order of spins or orbitals brings, so the crystal may be unstable against one.", "The hull is built from a list of measured and predicted phases of these elements, in the same method. Most of those were relaxed by a learned potential and then loosely by DFT, which in a few left the potential's cell as it was.", "In our tests the cohesive energies of 22 transition metals missed by 0.4 eV per atom on average, and a compound carries its elements' errors in proportion.", "A label such as O1 counts that element's sites, in the structure's order.", "Our list of phases has no other structure of this formula, so none was compared.", "r²SCAN puts Cu's and Ag's filled d levels too high, so such a compound's gap is typically 0.8 to 1.5 eV too narrow, and can close."], "values": {"formation_energy_eV_per_atom": -1.571, "energy_above_hull_meV_per_atom": 89, "cohesive_energy_eV_per_atom": 4.62, "band_gap_eV": 1.47, "gap_is_direct": false, "least_direct_gap_eV": 1.61, "density_g_per_cm3": 4.98, "volume_Å3_per_atom": 13.96, "magnetic_order": "none", "dimensions_of_bonding": 3, "is_polar": false, "nearest_neighbours_Å": {"Ge–O": 1.72, "Ga–O": 1.8, "Ag–O": 2.29}, "neighbours": {"Ag": "6 O (2 at 2.29, 2 at 2.61 and 2 at 2.63 Å, the nearest two 174° apart)", "Ga": "4 O (2 at 1.80 and 2 at 1.86 Å) [GaO₄ tetrahedron, angles 98 to 133°]", "Ge": "4 O (1 at 1.72, 1 at 1.75 and 2 at 1.76 Å) [GeO₄ tetrahedron, angles 106 to 113°]", "O1": "1 Ge at 1.72 Å, 1 Ga at 1.80 Å (Ge–O–Ga 138°) and 1 Ag at 2.63 Å", "O2": "1 Ge at 1.75 Å, 1 Ga at 1.86 Å (Ge–O–Ga 136°) and 2 Ag at 2.29 and 2.61 Å", "O3": "2 Ge at 1.76 Å (137° apart)"}, "shortest_distances_of_other_pairs_Å": {"Ag–Ga": 3.05, "Ge–Ge": 3.28, "Ga–Ge": 3.3, "Ag–Ag": 3.45, "Ag–Ge": 3.5}, "lowest_mixture_of_other_formulas": [{"formula": "GeO2", "space_group": "P4_2/mnm", "share_of_atoms": 0.6, "formation_energy_eV_per_atom": -1.818, "structure_is_from": "the Materials Project"}, {"formula": "AgGaO2", "space_group": "P6_3/mmc", "share_of_atoms": 0.4, "formation_energy_eV_per_atom": -1.423, "structure_is_from": "the Materials Project"}], "energy_above_that_mixture_meV_per_atom": 89}, "structure": {"cell": {"a": 10.01, "b": 10.891, "c": 5.489, "beta": 111.08}, "sites": [["Ag", "4e", 0, 0.0958, 0.25], ["Ga", "4e", 0, 0.7822, 0.25], ["Ge", "8f", 0.1889, 0.4179, 0.19], ["O", "8f", 0.0979, 0.2841, 0.065], ["O", "8f", 0.1254, 0.106, 0.6899], ["O", "8f", 0.1461, 0.461, 0.4626]], "relaxed_in": "r²SCAN", "before_relaxation": {"source": "a calculated one from the Alexandria database", "space_group": "C2/c", "cell": {"a": 10.364, "b": 11.121, "c": 5.579, "beta": 112.49}, "sites": [["Ag", "4e", 0, 0.097, 0.25], ["Ga", "4e", 0, 0.7788, 0.25], ["Ge", "8f", 0.1965, 0.4179, 0.1857], ["O", "8f", 0.1007, 0.2873, 0.0649], ["O", "8f", 0.1206, 0.1102, 0.6849], ["O", "8f", 0.1556, 0.4636, 0.4546]]}}, "notes_on_the_results": {"notes": ["Through its 6 O, Ag shares edges with 2 Ag and 3 Ga, and corners with 6 Ge. Through its 4 O, Ga shares edges with 3 Ag, and corners with 4 Ge. Through its 4 O, Ge shares corners with 3 Ag, 2 Ga and 2 Ge (Ge–O–Ge 137°).", "The formation energy is relative to fcc Ag, α-Ga, diamond Ge and O₂ molecules.", "No moments survive from a start with parallel spins.", "The band gap is indirect, from the zone-boundary point k = (0, 1, 0) to Γ. The least direct gap lies at Γ. Here k is in the reciprocal axes of the conventional cell."]}, "run_times": {"relaxation_and_ground_state": ["The learned potential PET-MAD, first guess at the structure, which DFT may not use (20 atoms): 15 s on 4 vCPUs (AMD EPYC).", "r²SCAN single point (20 atoms, 36 k-points, spin-polarised): 27 s on 4 vCPUs (AMD EPYC).", "r²SCAN single point (20 atoms, 168 k-points): 14 s on 16 vCPUs (AMD EPYC).", "r²SCAN relaxation (20 atoms, 36 k-points, 6 steps): 10 s on 16 vCPUs (AMD EPYC).", "r²SCAN single point with band energies (20 atoms, 36 k-points, bands at 80 k-points): 13 s on 16 vCPUs (AMD EPYC).", "r²SCAN single point with band energies (20 atoms, 36 k-points, bands at 12 k-points): 14 s on 4 vCPUs (AMD EPYC).", "Together these used 14 vCPU-minutes."]}}